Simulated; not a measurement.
{"formula": "Ca3ZrSi2O9", "space_group": "P2_1/c", "property": "the electronic and static permittivities, Born charges and optical vibrations at Γ", "method": {"name": "the dielectric response, starting from the crystal as relaxed in HSEsol", "program": "our DFT code", "run_in": "HSEsol", "as_run": ["Our DFT code calculated the response to a field and the vibrations at Γ by perturbation theory in HSEsol, for the relaxed crystal. The force constants come from a coarser k-mesh than usual, and are corrected by the change that r²SCAN shows between the two."], "by_quantity": ["birefringence: HSEsol, of the electrons alone, at long wavelengths; in size", "refractive index: HSEsol, of the electrons alone, at long wavelengths"], "in_general": "Perturbation theory gives the electronic permittivity and, except in most magnets, the Born charges. Where it can't take the ground state's functional, another stands in. Harmonic vibrations give the ions' part. Against measurements, r²SCAN's electronic permittivity was typically 5% off (HSE06's 2%), at worst 31% high or 66% low, and the top frequency 3%. Across 120 crystals, r²SCAN's static permittivity was typically 4% off below 20, and 21% above. Our DFT code gives the electrons' response and force constants. A repeat uses VASP. Our own scripts take slopes where runs give only forces or Berry phases, impose symmetry and sum rules, find the modes, and apply Gonze and Lee's formulas."}, "notes": ["Our DFT code calculated the response to a field and the vibrations at Γ by perturbation theory in HSEsol, for the relaxed crystal. The force constants come from a coarser k-mesh than usual, and are corrected by the change that r²SCAN shows between the two."], "values": {"electronic_permittivity": 3.02, "static_permittivity": 11.3, "refractive_index": 1.737, "birefringence": 0.026, "lowest_optical_vibration_at_Γ_in_cm⁻¹": 84, "highest_vibration_at_Γ_without_the_longitudinal_shift_in_cm⁻¹": 1071, "highest_vibration_at_Γ_with_the_longitudinal_shift_in_cm⁻¹": 1113}, "structure": {"cell": {"a": 7.323, "b": 10.111, "c": 10.346, "beta": 91.11}, "sites": [["Ca", "4e", 0.1181, 0.1728, 0.0885], ["Ca", "4e", 0.3645, 0.0787, 0.3875], ["Ca", "4e", 0.3732, 0.6961, 0.4003], ["Zr", "4e", 0.1225, 0.5642, 0.1151], ["Si", "4e", 0.1674, 0.6236, 0.6833], ["Si", "4e", 0.4011, 0.1356, 0.809], ["O", "4e", 0.0854, 0.0049, 0.2532], ["O", "4e", 0.0947, 0.1105, 0.5109], ["O", "4e", 0.1064, 0.7356, 0.2437], ["O", "4e", 0.1418, 0.6198, 0.5303], ["O", "4e", 0.305, 0.5001, 0.2633], ["O", "4e", 0.3423, 0.608, 0.0158], ["O", "4e", 0.3557, 0.2342, 0.2244], ["O", "4e", 0.379, 0.169, 0.9589], ["O", "4e", 0.3837, 0.6062, 0.727]], "relaxed_in": "HSEsol", "starting_structure": "a measured one from the Crystallography Open Database"}, "notes_on_the_results": {"notes": ["Electronic permittivity ε∞, with the ions held: 2.97 along b, and from 3.02 to 3.06 in the plane of a and c, with a mean of 3.02. Well below the gap and above the vibrations, the mean gives a refractive index of 1.737, and the birefringence is 0.026.", "Born charges in e, as means over directions, with their range over an element's sites: Ca +2.34 to +2.47, Zr +4.75, Si +3.13, O −2.24 to −1.86.", "Static permittivity, with the ions free and the cell held: 11.9 along b, and from 9.70 to 12.2 in the plane of a and c, with a mean of 11.3. Of the 8.23 that the ions add to the mean, 0.65 comes from the vibration at 97 cm⁻¹ (kinetic energy 33% Ca, 33% O and 29% Zr). The lowest vibration that adds 0.1 or more is at 84 cm⁻¹ (43% O, 34% Ca and 19% Zr), and adds 0.14. The polar vibrations' mean frequency, weighted by what each adds and taken over inverse squares, is 170 cm⁻¹.", "Optical vibrations at Γ, without the longitudinal shift, run from 84 to 1071 cm⁻¹, and number 177. The lowest one's kinetic energy is 43% O, 34% Ca and 19% Zr, and the highest one's 59% O and 40% Si. With the field that a long polar wave brings, the highest frequency in any direction is 1113 cm⁻¹."]}, "run_times": {"this_calculation": ["Our DFT code, HSEsol DFPT Γ-point phonons with their ground state (60 atoms, 6 k-points): 2.7 h on 32 vCPUs (AMD EPYC).", "Our DFT code, r²SCAN DFPT Γ-point phonons with their ground state, 2 runs (60 atoms): 2.0 min (6 k-points) and 3.6 min (16 k-points) on 16 vCPUs (AMD EPYC).", "Our DFT code, HSEsol single point (60 atoms, 4 k-points): 2.5 min on 16 vCPUs (AMD EPYC).", "Our DFT code, HSEsol DFPT permittivity and Born charges with their ground state (60 atoms, 4 k-points): 8.7 min on 32 vCPUs (AMD EPYC).", "Together these used 92 vCPU-hours."]}}